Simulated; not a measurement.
{"formula": "Al2O3", "space_group": "R-3c", "property": "a dopant's or impurity's charge states, levels and formation energy", "of": {"defect": "Ir on Al's site"}, "series": ["Guests on Al's site in Al2O3 (R-3c)", "Ir on Al's site in different crystals"], "results": {"r²SCAN": {"method": {"name": "r²SCAN supercell at one k-point, searched from several starting structures in PBEsol, corrected for its size, and set against HSE06's band edges", "program": "VASP 6.6.1 for the supercells and the alignment of the band edges, and our DFT code for the host's permittivities, gap in HSE06 and competing phases, with our own scripts for the search, the relaxations and the size correction", "known_error": "As it's run here, against 33 measured levels of 4d and 5d metals on a site (21 in Si or Ge), this method was 0.18 eV off on average, or 14% of the gap (35% at worst), and mostly too high, where guessing mid-gap is 26% off. Any that it didn't find in the gap (5) count as at its edge. That passed our mark. The tests of the method as it's run here weren't blind: the calculation, and our rules for which values count, were refined after results on those cases had been seen, though nothing was fitted to them. Formation energies were checked only for 8 interstitial 3d metals in Si, and were 0.43 eV (16%) from measured ones on average, and mostly too low.", "formation_energies": "They are VASP's, and aren't shifted to our DFT code's, since no repeat in that code gave one. Only one of the host's elements is set by our DFT code's formation energy of the host. VASP's PAW files here are lighter, and on 247 binary compounds such files' formation energies differed from our DFT code's by 2% on average, but by up to 0.6 eV an ion in oxides."}, "values": {"stable_charges": null, "transition_levels": null, "formation_energy_with_fermi_level_at_valence_band_top_eV": null, "formation_energy_with_fermi_level_in_mid_gap_eV": null}}, "HSE06": {"method": {"name": "HSE06 supercell at one k-point, with the atoms relaxed from where r²SCAN left them after a search in PBEsol, and also from where the other hybrid did, and corrected for its size", "program": "Our DFT code, after the semilocal runs in VASP 6.6.1, with our own scripts for the search, the relaxations and the size correction", "known_error": "As it's run here, against 33 measured levels of 4d and 5d metals on a site (21 in Si or Ge), this method was 0.12 eV off on average, or 10% of the gap (32% at worst), and mostly too high, where guessing mid-gap is 26% off. Any that it didn't find in the gap (6) count as at its edge. That passed our mark. The tests of the method as it's run here weren't blind: the calculation, and our rules for which values count, were refined after results on those cases had been seen, though nothing was fitted to them."}, "values": {"stable_charges": null, "transition_levels": null}}, "DD-RSH-CAM": {"method": {"name": "DD-RSH-CAM supercell at one k-point, with the atoms relaxed from where r²SCAN left them after a search in PBEsol, and also from where the other hybrid did, and corrected for its size", "program": "Our DFT code, after the semilocal runs in VASP 6.6.1, with our own scripts for the search, the relaxations and the size correction", "known_error": "As it's run here, against 31 measured levels of 4d and 5d metals on a site (21 in Si or Ge), this method was 0.17 eV off on average, or 13% of the gap (32% at worst), and mostly too high, where guessing mid-gap is 25% off. Any that it didn't find in the gap (6) count as at its edge. That passed our mark. It gave no value for 2 more. The tests of the method as it's run here weren't blind: the calculation, and our rules for which values count, were refined after results on those cases had been seen, though nothing was fitted to them."}, "values": {"stable_charges": null, "transition_levels": null}}}, "agreement": "No functional gave this defect settled charges or levels, so there are none to compare.", "explaining_quantities": {"about": "These are for the first supercell, and the charges that came out stable, except those whose energy is only an estimate. Each functional relaxes from the last one's structure, and stops once it's predicted to gain under 8 meV more (16 in r²SCAN, after its first step), so distances may be a few hundredths of an Å off its own minimum, or still the last one's. One k-point can split bonds that should be equal, by as much as 6% for a soft centre in a narrow gap, and so a splitting of that size doesn't show a real distortion. A guest's move off its site may be false too. Orbitals are Kohn–Sham ones at the supercell's one k-point, which misses the band edges, and count from that functional's own valence-band top with no correction for the cell's charge, so they aren't transition levels. The nearest atoms needn't all be bonded.", "host_band_edges_on_r²SCAN's_structure_with_the_mean_potentials_aligned": {"r²SCAN": {"valence_band_top_eV": 0.0, "conduction_band_bottom_eV": 7.15}, "HSE06": {"valence_band_top_eV": -0.88, "conduction_band_bottom_eV": 7.23}}, "r²SCAN": {"moments_and_shares": "within VASP's atomic spheres", "nearest_atoms_of_the_replaced_atom_Å": {"O": [1.86, 1.86, 1.86, 1.97, 1.97, 1.97]}, "by_charge": {"+3": {"is_settled": false, "nearest_atoms_Å": {"O": [1.89, 1.89, 1.9, 1.97, 1.97, 1.97]}, "guest_off_its_site_Å": 0.07, "largest_move_of_a_host_atom_Å": 0.22, "the_cell's_moment_μB": 3, "moment_on_the_guest_μB": 1.5, "highest_filled_orbital": {"eV": -0.26, "percent_on_the_guest": 6}, "lowest_empty_orbital": {"eV": 0.63, "percent_on_the_guest": 55}}, "+2": {"is_settled": false, "nearest_atoms_Å": {"O": [1.93, 1.93, 1.95, 1.98, 1.99, 2.0]}, "guest_off_its_site_Å": 0.06, "largest_move_of_a_host_atom_Å": 0.18, "the_cell's_moment_μB": 2, "moment_on_the_guest_μB": 1.18, "highest_filled_orbital": {"eV": 0.61, "percent_on_the_guest": 58}, "lowest_empty_orbital": {"eV": 1.0, "percent_on_the_guest": 63}}, "+1": {"is_settled": false, "nearest_atoms_Å": {"O": [1.98, 1.99, 1.99, 2.02, 2.02, 2.03]}, "guest_off_its_site_Å": 0.05, "largest_move_of_a_host_atom_Å": 0.12, "the_cell's_moment_μB": 1, "moment_on_the_guest_μB": 0.7, "highest_filled_orbital": {"eV": 1.13, "percent_on_the_guest": 67}, "lowest_empty_orbital": {"eV": 1.77, "percent_on_the_guest": 72}}, "0": {"is_settled": false, "nearest_atoms_Å": {"O": [2.04, 2.04, 2.04, 2.04, 2.05, 2.05]}, "guest_off_its_site_Å": 0.07, "largest_move_of_a_host_atom_Å": 0.15, "the_cell's_moment_μB": 0, "highest_filled_orbital": {"eV": 2.05, "percent_on_the_guest": 75}, "lowest_empty_orbital": {"eV": 5.87, "percent_on_the_guest": 69}}, "-1": {"is_settled": false, "nearest_atoms_Å": {"O": [2.05, 2.05, 2.1, 2.1, 2.2, 2.29]}, "guest_off_its_site_Å": 0.03, "largest_move_of_a_host_atom_Å": 0.36, "the_cell's_moment_μB": 1, "moment_on_the_guest_μB": 0.74, "highest_filled_orbital": {"eV": 4.85, "percent_on_the_guest": 70}, "lowest_empty_orbital": {"eV": 6.23, "percent_on_the_guest": 72}}, "-4": {"is_settled": false, "nearest_atoms_Å": {"O": [1.96, 2.07, 2.41], "Al": [2.46, 2.47, 2.47]}, "guest_off_its_site_Å": 1.03, "largest_move_of_a_host_atom_Å": 1.08, "the_cell's_moment_μB": 0, "highest_filled_orbital": {"eV": 4.01, "percent_on_the_guest": 74}, "lowest_empty_orbital": {"eV": 7.63, "percent_on_the_guest": 49}}}}, "HSE06": {"moments_and_shares": "Hirshfeld's and Voronoi's, in our DFT code", "nearest_atoms_of_the_replaced_atom_Å": {"O": [1.86, 1.86, 1.86, 1.97, 1.97, 1.97]}, "by_charge": {"+3": {"is_settled": false, "nearest_atoms_Å": {"O": [1.87, 1.87, 1.87, 1.94, 1.94, 1.94]}, "guest_off_its_site_Å": 0.09, "largest_move_of_a_host_atom_Å": 0.22, "the_cell's_moment_μB": 3, "moment_on_the_guest_μB": 1.56, "highest_filled_orbital": {"eV": -0.28, "percent_on_the_guest": 0}, "lowest_empty_orbital": {"eV": 1.72, "percent_on_the_guest": 48}}, "+2": {"is_settled": false, "nearest_atoms_Å": {"O": [1.87, 1.93, 1.94, 1.95, 1.96, 1.98]}, "guest_off_its_site_Å": 0.08, "largest_move_of_a_host_atom_Å": 0.18, "the_cell's_moment_μB": 2, "moment_on_the_guest_μB": 1.21, "highest_filled_orbital": {"eV": 0.49, "percent_on_the_guest": 43}, "lowest_empty_orbital": {"eV": 2.28, "percent_on_the_guest": 55}}, "+1": {"is_settled": false, "nearest_atoms_Å": {"O": [1.96, 1.97, 1.97, 1.98, 1.99, 1.99]}, "guest_off_its_site_Å": 0.07, "largest_move_of_a_host_atom_Å": 0.13, "the_cell's_moment_μB": 1, "moment_on_the_guest_μB": 0.7, "highest_filled_orbital": {"eV": 1.08, "percent_on_the_guest": 53}, "lowest_empty_orbital": {"eV": 3.15, "percent_on_the_guest": 63}}, "0": {"is_settled": false, "nearest_atoms_Å": {"O": [2.02, 2.02, 2.02, 2.02, 2.02, 2.02]}, "guest_off_its_site_Å": 0.08, "largest_move_of_a_host_atom_Å": 0.13, "the_cell's_moment_μB": 0, "highest_filled_orbital": {"eV": 2.05, "percent_on_the_guest": 62}, "lowest_empty_orbital": {"eV": 7.57, "percent_on_the_guest": 58}}, "-1": {"is_settled": false, "nearest_atoms_Å": {"O": [2.03, 2.04, 2.07, 2.08, 2.19, 2.27]}, "guest_off_its_site_Å": 0.04, "largest_move_of_a_host_atom_Å": 0.34, "the_cell's_moment_μB": 1, "moment_on_the_guest_μB": 0.71, "highest_filled_orbital": {"eV": 4.96, "percent_on_the_guest": 59}, "lowest_empty_orbital": {"eV": 8.0, "percent_on_the_guest": 60}}, "-4": {"is_settled": false, "nearest_atoms_Å": {"O": [1.94, 2.02, 2.47], "Al": [2.31, 2.44, 2.47]}, "guest_off_its_site_Å": 0.99, "largest_move_of_a_host_atom_Å": 0.98, "the_cell's_moment_μB": 0, "highest_filled_orbital": {"eV": 4.06, "percent_on_the_guest": 56}, "lowest_empty_orbital": {"eV": 8.92, "percent_on_the_guest": 20}}}}, "DD-RSH-CAM": {"moments_and_shares": "Hirshfeld's and Voronoi's, in our DFT code", "nearest_atoms_of_the_replaced_atom_Å": {"O": [1.86, 1.86, 1.86, 1.97, 1.97, 1.97]}, "by_charge": {"+3": {"is_settled": false, "nearest_atoms_Å": {"O": [1.84, 1.85, 1.85, 1.93, 1.93, 1.94]}, "guest_off_its_site_Å": 0.08, "largest_move_of_a_host_atom_Å": 0.23, "the_cell's_moment_μB": 3, "moment_on_the_guest_μB": 1.71, "highest_filled_orbital": {"eV": -0.29, "percent_on_the_guest": 0}, "lowest_empty_orbital": {"eV": 3.69, "percent_on_the_guest": 51}}, "+2": {"is_settled": false, "nearest_atoms_Å": {"O": [1.86, 1.92, 1.92, 1.94, 1.95, 1.97]}, "guest_off_its_site_Å": 0.08, "largest_move_of_a_host_atom_Å": 0.19, "the_cell's_moment_μB": 2, "moment_on_the_guest_μB": 1.33, "highest_filled_orbital": {"eV": 0.38, "percent_on_the_guest": 40}, "lowest_empty_orbital": {"eV": 4.43, "percent_on_the_guest": 59}}, "+1": {"is_settled": false, "nearest_atoms_Å": {"O": [1.96, 1.97, 1.97, 1.97, 1.98, 1.98]}, "guest_off_its_site_Å": 0.07, "largest_move_of_a_host_atom_Å": 0.13, "the_cell's_moment_μB": 1, "moment_on_the_guest_μB": 0.76, "highest_filled_orbital": {"eV": 0.95, "percent_on_the_guest": 50}, "lowest_empty_orbital": {"eV": 5.39, "percent_on_the_guest": 66}}, "0": {"is_settled": false, "nearest_atoms_Å": {"O": [2.01, 2.01, 2.01, 2.02, 2.02, 2.02]}, "guest_off_its_site_Å": 0.08, "largest_move_of_a_host_atom_Å": 0.13, "the_cell's_moment_μB": 0, "highest_filled_orbital": {"eV": 1.94, "percent_on_the_guest": 61}, "lowest_empty_orbital": {"eV": 9.94, "percent_on_the_guest": 58}}, "-1": {"is_settled": false, "nearest_atoms_Å": {"O": [2.04, 2.04, 2.07, 2.07, 2.2, 2.26]}, "guest_off_its_site_Å": 0.03, "largest_move_of_a_host_atom_Å": 0.33, "the_cell's_moment_μB": 1, "moment_on_the_guest_μB": 0.74, "highest_filled_orbital": {"eV": 4.88, "percent_on_the_guest": 58}, "lowest_empty_orbital": {"eV": 10.34, "percent_on_the_guest": 60}}, "-4": {"is_settled": false, "nearest_atoms_Å": {"O": [1.93, 2.02, 2.45], "Al": [2.28, 2.44, 2.49]}, "guest_off_its_site_Å": 0.98, "largest_move_of_a_host_atom_Å": 0.97, "the_cell's_moment_μB": 0, "highest_filled_orbital": {"eV": 4.45, "percent_on_the_guest": 55}, "lowest_empty_orbital": {"eV": 11.01, "percent_on_the_guest": 11}}}}}, "structure": {"host": {"relaxed_in": "r²SCAN", "relaxed_by": "our DFT code", "cell": {"a": 4.759, "c": 12.996}, "sites": [["Al", "12c", 0, 0, 0.1481], ["O", "18e", 0.3064, 0, 0.25]], "starting_structure": "a measured one from the Crystallography Open Database"}, "defect_in_r²SCAN": {"supercell_vectors_Å": [[-4.759, -8.244, 0.0], [-9.519, 0.0, 0.0], [-4.759, -2.748, -8.664]], "the_16_nearest_atoms_from_the_guest_by_charge_Å": {"+3, not settled": [["O", 0.88, 1.4, -0.93], ["O", 0.77, -1.46, -0.92], ["O", -1.65, 0.07, -0.93], ["O", 1.5, 0.04, 1.27], ["O", -0.79, 1.27, 1.28], ["O", -0.72, -1.32, 1.27], ["Al", -0.01, 0.0, 2.79], ["Al", 2.5, 1.43, 0.42], ["Al", -0.02, -2.89, 0.42], ["Al", -2.5, 1.46, 0.42], ["O", 3.09, 0.14, -0.9], ["O", -1.43, -2.75, -0.9], ["O", -1.66, 2.61, -0.9], ["Al", 2.45, -1.36, -1.81], ["Al", -0.05, 2.81, -1.81], ["Al", -2.41, -1.45, -1.81]], "+2, not settled": [["O", -1.68, 0.08, -0.94], ["O", 0.77, -1.51, -0.92], ["O", 0.93, 1.45, -0.93], ["O", 1.5, 0.05, 1.29], ["O", -0.77, 1.28, 1.31], ["O", -0.73, -1.33, 1.31], ["Al", -0.01, 0.0, 2.76], ["Al", -2.46, 1.43, 0.43], ["Al", 0.0, -2.85, 0.43], ["Al", 2.48, 1.43, 0.42], ["O", -1.66, 2.62, -0.89], ["O", -1.44, -2.75, -0.9], ["O", 3.1, 0.13, -0.89], ["Al", 2.43, -1.37, -1.79], ["Al", -0.03, 2.8, -1.78], ["Al", -2.41, -1.44, -1.78]], "+1, not settled": [["O", -1.74, 0.1, -0.92], ["O", 0.8, -1.57, -0.92], ["O", 0.97, 1.48, -0.93], ["O", 1.52, 0.04, 1.33], ["O", -0.73, -1.33, 1.34], ["O", -0.78, 1.31, 1.34], ["Al", 0.0, 0.01, 2.73], ["Al", 0.01, -2.81, 0.43], ["Al", -2.44, 1.41, 0.44], ["Al", 2.44, 1.42, 0.43], ["O", -1.44, -2.74, -0.88], ["O", -1.65, 2.63, -0.88], ["O", 3.1, 0.13, -0.88], ["Al", -2.4, -1.41, -1.75], ["Al", 2.43, -1.37, -1.75], ["Al", -0.01, 2.79, -1.75]], "0, not settled": [["O", 0.99, 1.49, -0.96], ["O", 0.79, -1.62, -0.96], ["O", 1.55, 0.03, 1.33], ["O", -1.8, 0.11, -0.96], ["O", -0.81, 1.32, 1.33], ["O", -0.76, -1.37, 1.33], ["Al", -0.01, 0.0, 2.63], ["Al", 2.4, 1.39, 0.4], ["Al", 0.0, -2.79, 0.4], ["Al", -2.42, 1.38, 0.4], ["O", 3.1, 0.11, -0.91], ["O", -1.66, 2.63, -0.91], ["O", -1.46, -2.75, -0.91], ["Al", 2.4, -1.38, -1.77], ["Al", -0.02, 2.77, -1.77], ["Al", -2.41, -1.4, -1.77]], "-1, not settled": [["O", 0.82, -1.63, -0.93], ["O", -1.82, 0.14, -0.93], ["O", -0.8, 1.34, 1.39], ["O", 1.58, 0.03, 1.38], ["O", 1.12, 1.65, -0.94], ["O", -0.75, -1.48, 1.58], ["Al", 0.0, -0.02, 2.61], ["Al", 0.01, -2.71, 0.48], ["Al", -2.38, 1.39, 0.44], ["Al", 2.39, 1.4, 0.43], ["O", -1.44, -2.72, -0.85], ["O", -1.63, 2.66, -0.87], ["Al", -2.38, -1.38, -1.72], ["O", 3.13, 0.13, -0.87], ["Al", 2.42, -1.35, -1.72], ["Al", 0.02, 2.8, -1.71]], "-4, not settled": [["O", 1.54, -1.01, 0.66], ["O", -1.9, 0.79, -0.1], ["O", 1.04, 2.18, -0.05], ["Al", 0.04, -2.06, 1.35], ["Al", -0.13, -2.09, -1.31], ["Al", 0.03, 0.5, -2.42], ["O", -0.78, -0.76, 2.34], ["Al", 2.42, -0.75, -0.82], ["Al", -2.4, -0.8, -0.88], ["O", -1.1, -0.9, -2.41], ["O", -1.68, -2.31, -0.14], ["O", 1.53, 0.75, 2.37], ["O", 1.82, 0.58, -2.27], ["O", -0.82, 1.93, 2.26], ["O", -0.78, 2.12, -2.15], ["Al", 2.29, 1.94, 1.31]]}}}, "notes": {"on all the methods": ["Charges from +4 to −4 were calculated, in a supercell of 80 atoms whose images lie 9.5 Å apart. There, at one mean-value k-point, away from Γ, VASP relaxed 48 defect structures with PBEsol, and then, with r²SCAN, the best at each charge that the defect held. A relaxation stops, often at its first step in the second functional, once it is predicted to gain under 4 meV more in the first or 8 meV in the second (16 after its first step), and that gain is counted. One that runs out of steps may have up to 50 meV left. The size correction (after Kumagai and Oba) uses a static permittivity of 9.4 to 11.4 by axis.", "An electron that might trap itself beside it wasn't sought.", "Only the nearest neighbours are listed, so longer bonds may be left out.", "Every value leaves out spin–orbit coupling, which in r²SCAN hardly changes the host's gap. It is strong in the 5d shell of Ir, so any level or spin that involves that shell is less sure.", "The host was relaxed with its symmetry kept. On a coarser k-mesh that both codes took, VASP's gap with the supercell's PAW files differs from our DFT code's in HSE06 by −0.025 eV (−0.3%), and in DD-RSH-CAM by −0.117 eV (−1.2%). The conduction-band bottom is set by our DFT code's gap, so depths below it from VASP's cells would change by as much against VASP's own.", "DD-RSH-CAM's share of exact exchange comes from the electronic permittivity in r²SCAN, and wasn't made self-consistent. Fitted to the screening in the random-phase approximation on r²SCAN's bands, its inverse range is 1.56 Å⁻¹.", "The search can miss a lower structure. In the quickest 59 settled defects of a random sample, twelve further random starting structures at each charge that they held lowered the least energy at some Fermi level by over 0.1 eV in 8, in r²SCAN's first supercell, and by up to 1.3 eV (26% of that gap). This record's search had no such random structures.", "To scale any error here, 0.1 eV is 1.2% of this crystal's gap in HSE06. The tests and other runs of ours that the methods' notes cite mostly used earlier builds of the programs."], "on r²SCAN": ["The band edges are HSE06's, by our DFT code, 8.1 eV apart, with the top placed by VASP. Aligned by the mean electrostatic potential, HSE06's valence-band top lies 0.88 eV below r²SCAN's, and its conduction-band bottom 0.07 eV above r²SCAN's, whose gap is 7.15 eV with the supercell's settings. Unless it is said below, a deep level stays put while those edges move, so its depth changes by that edge's shift.", "The defect's levels aren't settled, since at a charge of −4 a run didn't finish or didn't settle.", "The study goes on without counting those runs of the defect, so none of the numbers below is settled. As the Fermi level rises through the gap, the defect's charge goes from +3 to +2, then +1, then 0, then −1, then −4. (+3/+2) lies 0.57 eV above the valence-band top and 7.54 eV below the conduction-band bottom. (+2/+1) lies 1.35 eV above the valence-band top and 6.76 eV below the conduction-band bottom. (+1/0) lies 2.59 eV above the valence-band top and 5.52 eV below the conduction-band bottom. (0/−1) lies 6.52 eV above the valence-band top and 1.59 eV below the conduction-band bottom. (−1/−4) lies 7.01 eV above the valence-band top and 1.10 eV below the conduction-band bottom. It takes more than one electron at once (negative U), and there the charge −2 lies 0.44 eV higher and −3 lies 0.60 eV higher.", "At a charge of 0, it has 6 O at 2.04 Å, where Al had 6 O at 1.86 to 1.97 Å. At a charge of −1, with one unpaired electron and 76% of the atoms' spin on one Ir, it has 6 O at 2.05 to 2.29 Å, where Al had 6 O at 1.86 to 1.97 Å. At a charge of +1, with one unpaired electron and 74% of the atoms' spin on one Ir, it has 6 O at 1.98 to 2.03 Å, where Al had 6 O at 1.86 to 1.97 Å. At a charge of +2, with two unpaired electrons and 63% of the atoms' spin on one Ir, it has 6 O at 1.93 to 2.00 Å, where Al had 6 O at 1.86 to 1.97 Å. At a charge of +3, with three unpaired electrons and 54% of the atoms' spin on one Ir, it has 6 O at 1.89 to 1.97 Å, where Al had 6 O at 1.86 to 1.97 Å.", "Formation energy, not settled: 1.83 eV with the Fermi level in mid-gap (−2.68 eV at the valence-band top and −3.05 eV at the conduction-band bottom), under the conditions of growth that favour the defect most, with chemical potentials, counted from the elements at 0 K, of 0.00 eV for Ir and −6.13 eV for Al, in equilibrium with elemental Ir and solid IrO₂ from the Materials Project. Where the energy is below zero, the defect would form until it had moved the Fermi level.", "At a charge of +1 the defect can capture an electron from the conduction-band bottom, which frees 5.52 eV. Its luminescence isn't settled, since its levels aren't, so these numbers are only for information. The atoms then move, by 0.9 amu^½ Å in mass-weighted distance, and give 0.95 eV to phonons, so the emission peaks at 4.58 eV. Of that relaxation, 0.50 eV is the correction for the cell's size, mostly for the ions' polarisation beyond it. The motion and its forces are only those within the cell. By the forces that set off that motion, the phonons' mean energy is 92 meV, and so the Huang–Rhys factor is 10. That makes the band 0.70 eV wide at half its height in the cold, and 0.72 eV at 300 K. The two states' parabolas cross 5.5 eV up, which is the classical barrier to capture without light. Any error in HSE06's gap passes into these energies.", "At a charge of −4 at least one starting structure didn't settle, or moved atoms too far out for this cell, and is left out. Where Ir has a partly filled d or f shell, its levels are less sure, since r²SCAN misplaces such a shell. The search stops at a charge of −4, though the defect may have room for more electrons. So a level may be missing, and the formation energy too high where the Fermi level is high.", "The chemical potentials rest on energies at 0 K in r²SCAN, by our DFT code, of the elements, the host and any competing phases, each relaxed within its symmetry and searched for lower magnetic states in small cells. Those phases were picked from lists of known and predicted crystals by earlier calculations and learned potentials' estimates, so one may have been missed. Unmeasured cells that seem to be only the host with a little of the guest weren't counted."], "on HSE06": ["The defect's levels aren't settled, since at a charge of −4 a run didn't finish or didn't settle. The study goes on without counting those runs of the defect, so none of the numbers below is settled.", "Our DFT code then relaxed the perfect cell and ten of the defect's structures in HSE06, on the same lattice. The perfect cell's atoms hardly moved. The valence-band top and the gap of 8.12 eV are HSE06's by our DFT code for the crystal's own cell, whose atoms were relaxed likewise, but on a k-mesh and with its symmetry kept. That widened the gap by 0.01 eV.", "At each structure's end our DFT code searched for a lower electronic state, with the net spin free. The atoms were held in that search, so it can miss a state that is lower only once they have moved. For the states that count it found none more than 0.03 eV lower.", "At a charge of −4 the defect was also relaxed from the structure and spin that it has in DD-RSH-CAM, which gave the state that counts, whose gain on relaxing is from there.", "As the Fermi level rises through the gap, the defect's charge goes from +3 to +2, then +1, then 0, then −1, then −4. (+3/+2) lies 0.16 eV above the valence-band top and 7.96 eV below the conduction-band bottom. (+2/+1) lies 1.09 eV above the valence-band top and 7.03 eV below the conduction-band bottom. (+1/0) lies 2.39 eV above the valence-band top and 5.73 eV below the conduction-band bottom. (0/−1) lies 6.46 eV above the valence-band top and 1.66 eV below the conduction-band bottom. (−1/−4) lies 6.91 eV above the valence-band top and 1.21 eV below the conduction-band bottom. It takes more than one electron at once (negative U), and there the charge −2 lies 0.43 eV higher and −3 lies 0.74 eV higher.", "Counting from the valence-band top, the study from r²SCAN's energies, in HSE06's gap of 8.11 eV on r²SCAN's structure, has (+3/+2) at 0.57 eV; (+2/+1) at 1.35 eV; (+1/0) at 2.59 eV; (0/−1) at 6.52 eV; (−1/−4) at 7.01 eV.", "At a charge of 0, it has 6 O at 2.02 Å, where Al had 6 O at 1.86 to 1.97 Å. At a charge of +1, with one unpaired electron and 71% of the atoms' spin on one Ir, it has 6 O at 1.96 to 1.99 Å, where Al had 6 O at 1.86 to 1.97 Å. At a charge of −1, with one unpaired electron and 71% of the atoms' spin on one Ir, it has 6 O at 2.03 to 2.27 Å, where Al had 6 O at 1.86 to 1.97 Å. At a charge of +2, with two unpaired electrons and 60% of the atoms' spin on one Ir, it has 6 O at 1.87 to 1.98 Å, where Al had 6 O at 1.86 to 1.97 Å. At a charge of +3, with three unpaired electrons and 52% of the atoms' spin on one Ir, it has 6 O at 1.87 to 1.94 Å, where Al had 6 O at 1.86 to 1.97 Å.", "The defect's own relaxation in HSE06 gained 0.17 eV at +4, 0.09 eV at +3, 0.10 eV at +2, 0.07 eV at +1, 0.05 eV at 0, 0.03 eV at −1, 0.03 eV at −2, 0.03 eV at −3 and 0.05 eV at −4.", "At a charge of +1 the defect can capture an electron from the conduction-band bottom, which frees 5.73 eV. Its luminescence isn't settled, since its levels aren't, so these numbers are only for information. The atoms then move, by 0.8 amu^½ Å in mass-weighted distance, and give 0.99 eV to phonons, so the emission peaks at 4.74 eV. Of that relaxation, 0.50 eV is the correction for the cell's size, mostly for the ions' polarisation beyond it. The motion and its forces are only those within the cell. By the forces that set off that motion, the phonons' mean energy is 95 meV, and so the Huang–Rhys factor is 10. That makes the band 0.72 eV wide at half its height in the cold, and 0.74 eV at 300 K. The two states' parabolas cross 5.7 eV up, which is the classical barrier to capture without light. Any error in HSE06's gap passes into these energies.", "At a charge of −4 at least one starting structure didn't settle, or moved atoms too far out for this cell, and is left out. Where Ir has a partly filled d or f shell, its levels are less sure, since its starting structures and spins come from semilocal functionals, and a hybrid too can misplace such a shell. That near the valence-band top, and at so high a charge, (+3/+2) may not lie in the gap at all, given the error of the correction for the cell's size. The search stops at a charge of −4, though the defect may have room for more electrons. So a level may be missing where the Fermi level is high."], "on DD-RSH-CAM": ["The defect's levels aren't settled, since at a charge of −4 a run didn't finish or didn't settle. The study goes on without counting those runs of the defect, so none of the numbers below is settled.", "Our DFT code then relaxed the perfect cell and ten of the defect's structures in DD-RSH-CAM, on the same lattice. The perfect cell's atoms hardly moved. The valence-band top and the gap of 9.99 eV are DD-RSH-CAM's by our DFT code for the crystal's own cell, whose atoms were relaxed likewise, but on a k-mesh and with its symmetry kept. That widened the gap by 0.01 eV. DD-RSH-CAM's share of exact exchange falls from 100% at short range to 32% at long range, which is the inverse of the crystal's electronic permittivity, and is half way between at 0.3 Å.", "At each structure's end our DFT code searched for a lower electronic state, with the net spin free. The atoms were held in that search, so it can miss a state that is lower only once they have moved. For the states that count it found none more than 0.03 eV lower.", "At a charge of −4 the defect was also relaxed from the structure and spin that it has in HSE06, which gave no clearly lower state that it holds tightly.", "As the Fermi level rises through the gap, the defect's charge goes from +3 to +2, then +1, then 0, then −1, then −4. (+3/+2) lies 1.02 eV above the valence-band top and 8.97 eV below the conduction-band bottom. (+2/+1) lies 2.06 eV above the valence-band top and 7.93 eV below the conduction-band bottom. (+1/0) lies 3.45 eV above the valence-band top and 6.54 eV below the conduction-band bottom. (0/−1) lies 7.58 eV above the valence-band top and 2.41 eV below the conduction-band bottom. (−1/−4) lies 8.32 eV above the valence-band top and 1.67 eV below the conduction-band bottom. It takes more than one electron at once (negative U), and there the charge −2 lies 0.45 eV higher and −3 lies 0.88 eV higher.", "Counting from the valence-band top, the study from r²SCAN's energies, in HSE06's gap of 8.1 eV, has (+3/+2) at 0.57 eV; (+2/+1) at 1.35 eV; (+1/0) at 2.59 eV; (0/−1) at 6.52 eV; (−1/−4) at 7.01 eV. That puts (+3/+2) 7.54 eV, (+2/+1) 6.76 eV, (+1/0) 5.52 eV, (0/−1) 1.59 eV and (−1/−4) 1.10 eV below HSE06's conduction-band bottom.", "At a charge of 0, it has 6 O at 2.02 Å, where Al had 6 O at 1.86 to 1.97 Å. At a charge of +1, with one unpaired electron and 76% of the atoms' spin on one Ir, it has 6 O at 1.96 to 1.98 Å, where Al had 6 O at 1.86 to 1.97 Å. At a charge of −1, with one unpaired electron and 74% of the atoms' spin on one Ir, it has 6 O at 2.04 to 2.26 Å, where Al had 6 O at 1.86 to 1.97 Å. At a charge of +2, with two unpaired electrons and 66% of the atoms' spin on one Ir, it has 6 O at 1.86 to 1.97 Å, where Al had 6 O at 1.86 to 1.97 Å. At a charge of +3, with three unpaired electrons and 57% of the atoms' spin on one Ir, it has 6 O at 1.84 to 1.94 Å, where Al had 6 O at 1.86 to 1.97 Å.", "The defect's own relaxation in DD-RSH-CAM gained 0.56 eV at +4, 0.23 eV at +3, 0.18 eV at +2, 0.10 eV at +1, 0.06 eV at 0, 0.04 eV at −1, 0.07 eV at −2, 0.09 eV at −3 and 0.20 eV at −4.", "At a charge of +1 the defect can capture an electron from the conduction-band bottom, which frees 6.54 eV. Its luminescence isn't settled, since its levels aren't, so these numbers are only for information. The atoms then move, by 0.8 amu^½ Å in mass-weighted distance, and give 1.05 eV to phonons, so the emission peaks at 5.49 eV. Of that relaxation, 0.51 eV is the correction for the cell's size, mostly for the ions' polarisation beyond it. The motion and its forces are only those within the cell. By the forces that set off that motion, the phonons' mean energy is 97 meV, and so the Huang–Rhys factor is 11. That makes the band 0.75 eV wide at half its height in the cold, and 0.77 eV at 300 K. The two states' parabolas cross 7.2 eV up, which is the classical barrier to capture without light. Any error in DD-RSH-CAM's gap passes into these energies.", "At a charge of −4 at least one starting structure didn't settle, or moved atoms too far out for this cell, and is left out. Where Ir has a partly filled d or f shell, its levels are less sure, since its starting structures and spins come from semilocal functionals, and a hybrid too can misplace such a shell. The search stops at a charge of −4, though the defect may have room for more electrons. So a level may be missing where the Fermi level is high."]}, "run_times": ["HSE06 single point, with a search for lower states, in our DFT code (80 atoms): 145 s on 8 vCPUs (AMD EPYC).", "HSE06 relaxation, with a search for lower states, in our DFT code, 2 runs (80 atoms): 60 to 293 s each on 8 vCPUs (AMD EPYC).", "HSE06 band edges of the host in our DFT code (10 atoms): 10 s on 16 vCPUs (AMD EPYC).", "HSE06 relaxation of the host's own cell in our DFT code (10 atoms): 27 s on 8 vCPUs (Intel Xeon).", "HSE06 band edges of the host in our DFT code (10 atoms): 23 s on 8 vCPUs (AMD EPYC).", "HSE06 relaxation, with a search for lower states, in our DFT code, 3 runs (80 atoms): 17 to 36 s each on one H100.", "HSE06 relaxation, with a search for lower states, in our DFT code, 6 runs (80 atoms): 22 to 42 s each on one H200.", "DD-RSH-CAM single point, with a search for lower states, in our DFT code (80 atoms): 190 s on 8 vCPUs (AMD EPYC).", "DD-RSH-CAM relaxation, with a search for lower states, in our DFT code, 2 runs (80 atoms): 142 to 488 s each on 8 vCPUs (AMD EPYC).", "DD-RSH-CAM band edges of the host in our DFT code (10 atoms): 16 s on 16 vCPUs (AMD EPYC).", "DD-RSH-CAM relaxation of the host's own cell in our DFT code (10 atoms): 128 s on 8 vCPUs (Intel Xeon).", "DD-RSH-CAM band edges of the host in our DFT code (10 atoms): 110 s on 8 vCPUs (Intel Xeon).", "DD-RSH-CAM relaxation, with a search for lower states, in our DFT code, 5 runs (80 atoms): 30 to 64 s each on one H200.", "DD-RSH-CAM relaxation, with a search for lower states, in our DFT code, 4 runs (80 atoms): 40 to 65 s each on one H100.", "HSE06 single point, with a search for lower states, in our DFT code (80 atoms): 11 s on one H100.", "DD-RSH-CAM single point, with a search for lower states, in our DFT code (80 atoms): 14 s on one H100."]}